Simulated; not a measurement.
{"formula": "RbTlCu2Cl4", "space_group": "I222", "property": "electric field gradients and quadrupole couplings", "method": {"name": "r²SCAN+rVV10", "program": "dft", "known_error": "In our tests on 74 crystals, 83 quadrupole couplings of various elements lay typically 10% from the measured ones, and within 25% four times in five, though small ones can be far off."}, "notes": ["The gradients are for atoms at rest. Vzz is the tensor's principal value of largest size. A coupling is the size of eQVzz/h, for the isotope's tabulated quadrupole moment Q (Stone, IAEA, INDC(NDS)-0833, 2021).", "Spin–orbit coupling is left out, which can move the gradients at and beside Tl. In our tests it moved some heavy elements' by next to nothing, and Bi's in Bi₂Se₃ by over half.", "We haven't compared a gradient at Tl with measurement, so the known error doesn't cover it.", "The remaining notes are on the crystal's structure and ground state.", "r²SCAN binds monovalent Cu in halides too weakly against divalent Cu and the metal, by 0.3 to 0.5 eV for each Cu atom in our tests against measurement. So it makes the real CuCl, CuBr and CuI unstable, and halides with less Cu too stable.", "r²SCAN+rVV10 puts Cu's and Ag's filled d levels too high, so such a compound's gap is typically 1 to 2 eV too narrow, and can close.", "With spin–orbit coupling a gap in r²SCAN+rVV10 is usually too narrow, so it needn't be nearer the real one than the gap without."], "structure": {"cell": {"a": 7.411, "b": 7.558, "c": 7.564}, "sites": [["Rb", "2a", 0, 0, 0], ["Tl", "2c", 0, 0, 0.5], ["Cu", "4j", 0, 0.5, 0.1831], ["Cl", "8k", 0.1996, 0.3037, 0.7742]], "relaxed_in": "r²SCAN+rVV10", "starting_structure": "a calculated one from the Alexandria database"}, "values": {"sites": {"Rb": {"Vzz_1e21_V_per_m2": 2.48, "asymmetry": 0.75, "isotope": "87Rb", "quadrupole_coupling_size_MHz": 8.02, "highest_NQR_line_MHz": 4.37}, "Tl": {"Vzz_1e21_V_per_m2": -4.52, "asymmetry": 0.26}, "Cu": {"Vzz_1e21_V_per_m2": -8.09, "asymmetry": 0.13, "Vzz_axis": "towards a neighbouring Cl", "isotope": "63Cu", "quadrupole_coupling_size_MHz": 43.0, "highest_NQR_line_MHz": 21.6}, "Cl": {"Vzz_1e21_V_per_m2": 9.46, "asymmetry": 0.34, "isotope": "35Cl", "quadrupole_coupling_size_MHz": 18.7, "highest_NQR_line_MHz": 9.52}}}, "ground_state": {"method": "r²SCAN+rVV10", "program": "dft", "energy_above_hull_meV_per_atom": 39, "magnetic_order": "none"}, "notes_on_the_results": {"notes": ["Among the atoms of Cu, Vzz lies along 2 different directions.", "By Löwdin's projections, Cu's d orbitals hold 9.79 electrons, and dxy + dx²−y² − (dxz + dyz)/2 − dz² is +0.17, with z along the axis of Vzz. These counts move charge from anions to cations, so they compare only between sites with like neighbours, and to about 0.03 electron. A positive imbalance makes Vzz more positive, but uneven p orbitals, which aren't counted, often outweigh it."]}, "run_times": {"this_property": ["r²SCAN+rVV10 single point with electric field gradients (8 atoms, 192 k-points): 32 s on 4 vCPUs (Intel Xeon).", "r²SCAN+rVV10 single point (8 atoms, 192 k-points): 38 s on 4 vCPUs (Intel Xeon).", "Together these used 4.7 vCPU-minutes."]}}